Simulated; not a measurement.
{"formula": "Ni5PdPt4", "space_group": "P4/mmm", "property": "band gap", "method": {"name": "HSE06, without phonons or spin–orbit coupling", "program": "dft", "known_error": "In our tests HSE06 closed several narrow gaps, of up to 0.3 eV, and an optical one of 0.75 eV. A zero can also be false where the real crystal has a lower symmetry."}, "notes": ["The remaining notes are on the crystal's structure and ground state.", "r²SCAN can give a metal moments that are too large, or that the real one lacks, and can choose the wrong order."], "values": {"band_gap_eV": 0.0}, "structure": {"cell": {"a": 2.709, "c": 17.818}, "sites": [["Ni", "1a", 0, 0, 0], ["Ni", "2g", 0, 0, 0.2005], ["Ni", "2g", 0, 0, 0.4001], ["Pd", "1d", 0.5, 0.5, 0.5], ["Pt", "2h", 0.5, 0.5, 0.1002], ["Pt", "2h", 0.5, 0.5, 0.301]], "relaxed_in": "r²SCAN", "starting_structure": "a calculated one from the Alexandria database"}, "ground_state": {"method": "r²SCAN", "program": "dft", "energy_above_hull_meV_per_atom": 13, "band_gap_eV": 0.0, "band_gap_with_spin_orbit_eV": 0.0, "magnetic_order": "ferromagnetic"}, "notes_on_the_results": {"notes": ["Neither spin has a gap at the Fermi level in HSE06."]}, "run_times": {"this_property": ["HSE06 single point with band energies (10 atoms, 98 k-points, bands at 8 k-points, spin-polarised): 33 s on 16 vCPUs (Intel Xeon).", "HSE06 single point (10 atoms, 98 k-points, spin-polarised): 18 s on 16 vCPUs (AMD EPYC).", "Together these used 14 vCPU-minutes."]}}